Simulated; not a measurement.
{"material": "amorphous Ge₄₄Te₅₆", "family": "infrared chalcogenide glasses", "design": {"base": "Te", "second": "Ge", "second_percent": 44, "third": null, "third_percent": 0, "fourth": null, "fourth_percent": 0}, "nominal_atomic_percent": {"Ge": 44.0, "Te": 56.0}, "method": "One cell of this glass, which learned potentials quenched from the melt and DFT then relaxed. One cell's values scatter about the glass's. The melts were cooled under a load, which was chosen to bring six trial glasses near their measured densities. So fast a quench leaves more disorder than a real glass has, and the composition may really crystallise or unmix. The cells were relaxed in r²SCAN+rVV10 at one k-point, without spin, first by VASP and then more tightly by our DFT code, which moved this cell's atoms by up to 0.97 Å. The density, the neighbours, the spectrum and HSE06's levels are our DFT code's, of the cells as it left them. The moduli, the formation energy and any dielectric constant are VASP's, of the cells as VASP had left them. A cell counts as relaxed if no force is over 0.15 eV/Å. A learned potential proposes how the ions follow a strain or a field, and directions in which it slides are pinned. That can leave one cell's modulus a fifth too high. The moduli are Voigt's averages, an upper bound. Neighbours are counted within 0.4 Å of the sum of their covalent radii but not across four-membered rings, and their means are over the atoms. The mean bond length averages each kind of bond's median. The formation energy is from the elements' crystals and molecules, whose runs had their own cutoff and k-meshes, with no correction. The electrons' responses are plain r²SCAN's. The spectrum is our DFT code's, of independent electrons on a 2×2×2 mesh, with the empty bands raised by HSE06's shift. Tauc's line is fitted where α is 100,000 to 400,000 per cm. The index is at 1550 nm, from that spectrum alone. The index leaves out the defects' absorption, below the Tauc gap or under 0.25 eV in r²SCAN. A nearly gapless cell's index can be a fifth from the others'. In plain r²SCAN this cell's gap is 0.56 eV at Γ, but 0.45 eV on the spectrum's mesh, so a gap at Γ overstates its band gap.", "check_against_measurements": {"summary": "Against measurements on chalcogenide films and glasses, this method's mean error, and its root-mean-square error in a change, were: density 3% low and 4% (32 cases, and 1 with no value); Young's modulus 14% low and 20% (32 cases); index 7% high and 11% (18 cases); dielectric constant κ 4% high and 24% (8 cases, and 2 with no value); Tauc gap 22% low and 29% (27 cases). Over amorphous materials of all sorts, they were 1% high and 2% for 50 bond lengths, and 1% high and 13% for 53 coordination numbers. Between like materials the Tauc gap did no better than predicting no change. There were too few cases to judge dielectric constant κ. No formation energy or thermal conductivity was compared. The check didn't have our DFT code's relaxation, spectra and levels, so the errors with those are untested.", "properties": {"density": {"bar": "met", "least_change_taken_as_resolved": "10%"}, "Young's modulus": {"bar": "missed, with an error in a change of 20%, against a bar of 13% and 44% for predicting no change", "least_change_taken_as_resolved": "22%"}, "refractive index": {"bar": "missed, with an error in a change of 11%, against a bar of 3.5% and 22% for predicting no change", "least_change_taken_as_resolved": "13%"}, "mean bond length": {"bar": "missed, with an error in a change of 2.7% among films, against a bar of 2% and 22% for predicting no change", "least_change_taken_as_resolved": "4%"}, "mean coordination number": {"bar": "missed, with an error in a change of 13% (15% among films), against a bar of 10% and 69% for predicting no change", "least_change_taken_as_resolved": "17%"}}, "failed": {"Tauc gap, between like materials": "an error in a change of 29%, against a bar of 9% and 24% for predicting no change"}}, "atoms_in_the_cell": {"Ge": 44, "Te": 56}, "density_g_per_cm3": 5.328, "youngs_modulus_gpa": null, "mean_coordination": 2.88, "mean_bond_length_angstrom": 2.662, "formation_energy_ev_per_atom": 0.071, "refractive_index": 4.409, "tauc_gap_ev": 0.549, "bulk_modulus_gpa": null, "shear_modulus_gpa": null, "hse06_gap_between_levels_at_gamma_ev": 0.804, "failures": ["It gave no response to a field. As VASP had left it, its gap in r²SCAN is under 0.25 eV, which is too narrow for a finite field."], "structure_from_the_learned_potential": {"cubic_cell_side_angstrom": 14.605, "positions_angstrom": {"Ge": [[13.615, 4.553, 3.309], [13.024, 5.985, 11.125], [12.104, 1.875, 3.51], [5.218, 2.95, 0.334], [5.083, 6.463, 3.871], [4.128, 1.688, 4.928], [1.976, 8.302, 12.393], [0.702, 0.424, 5.293], [5.723, 1.87, 12.783], [7.234, 10.499, 11.638], [2.965, 13.903, 5.381], [8.456, 14.306, 13.936], [11.72, 0.1, 7.065], [7.604, 14.429, 6.332], [11.429, 7.888, 4.245], [5.098, 4.376, 10.167], [7.304, 5.241, 13.015], [10.164, 2.136, 8.02], [11.753, 5.435, 7.02], [4.79, 4.802, 7.21], [6.573, 8.023, 10.918], [4.526, 0.549, 9.019], [11.387, 10.133, 1.424], [2.521, 8.036, 9.956], [6.138, 14.086, 13.158], [5.038, 8.849, 7.473], [9.896, 0.647, 2.913], [4.542, 12.711, 0.072], [12.417, 9.58, 12.243], [9.847, 7.13, 7.525], [2.787, 8.379, 6.422], [8.896, 13.374, 9.563], [13.291, 4.133, 0.001], [8.531, 12.373, 0.829], [0.074, 0.348, 9.309], [0.326, 11.489, 13.859], [13.386, 14.59, 12.754], [11.804, 2.826, 10.289], [2.172, 1.713, 1.506], [10.852, 11.627, 12.099], [5.937, 9.461, 1.31], [14.389, 8.44, 1.594], [0.477, 14.447, 1.383], [7.081, 7.834, 4.576]], "Te": [[2.261, 13.564, 9.359], [2.801, 3.924, 0.213], [8.969, 1.788, 0.718], [2.385, 10.047, 4.521], [8.762, 5.991, 5.298], [2.985, 6.002, 5.378], [3.322, 2.459, 7.391], [11.087, 9.291, 6.454], [0.259, 10.33, 11.503], [2.731, 12.956, 2.972], [8.135, 8.359, 2.211], [9.615, 4.499, 9.243], [5.402, 13.127, 6.8], [0.774, 8.547, 8.065], [5.799, 3.989, 3.939], [13.033, 14.022, 4.389], [7.566, 1.72, 8.09], [12.706, 13.25, 9.163], [1.482, 13.783, 13.495], [8.875, 7.01, 12.009], [1.92, 11.837, 6.704], [1.731, 9.968, 0.787], [7.792, 3.012, 11.691], [13.522, 6.412, 5.275], [4.917, 6.149, 12.231], [4.623, 0.785, 1.773], [7.522, 0.902, 3.985], [10.184, 14.421, 11.994], [9.535, 10.733, 9.845], [11.42, 4.899, 1.83], [13.504, 4.588, 8.923], [4.041, 7.716, 1.824], [14.251, 1.874, 7.241], [13.253, 9.874, 3.444], [6.513, 10.131, 5.747], [11.447, 4.442, 12.573], [4.286, 10.022, 9.648], [6.932, 4.812, 0.971], [5.091, 10.099, 13.51], [11.996, 8.09, 10.109], [12.432, 7.999, 14.458], [12.616, 12.18, 0.175], [9.602, 12.839, 6.642], [2.843, 5.514, 9.124], [3.682, 2.289, 11.263], [10.152, 12.566, 2.813], [10.775, 3.285, 5.65], [9.076, 10.384, 13.809], [0.622, 5.991, 12.452], [0.881, 6.181, 2.069], [6.24, 12.023, 2.147], [6.282, 13.032, 10.785], [12.89, 1.409, 0.429], [1.708, 2.619, 3.989], [6.715, 7.053, 8.414], [14.514, 2.003, 11.327]]}}, "structure_relaxed_by_dft": {"cubic_cell_side_angstrom": 14.771, "positions_angstrom": {"Ge": [[13.98, 4.527, 2.977], [13.224, 5.928, 11.161], [12.318, 1.744, 3.775], [5.22, 3.095, 0.163], [5.106, 6.68, 3.84], [3.945, 1.569, 5.188], [1.862, 8.499, 12.485], [0.798, 14.706, 5.186], [5.719, 2.059, 12.729], [7.219, 10.607, 12.213], [3.49, 13.864, 5.563], [8.591, 14.75, 14.191], [11.585, 14.672, 7.389], [7.724, 14.584, 6.536], [11.656, 7.771, 4.186], [5.108, 4.964, 9.926], [7.325, 5.557, 13.06], [10.084, 2.561, 8.368], [12.173, 5.052, 6.799], [4.887, 4.628, 6.552], [7.45, 8.413, 10.788], [4.261, 0.862, 9.344], [11.495, 10.21, 1.557], [2.405, 8.262, 10.023], [6.293, 14.476, 13.303], [5.002, 8.758, 7.414], [10.083, 0.705, 3.036], [4.66, 13.301, 0.264], [12.446, 9.567, 12.416], [10.186, 6.473, 7.069], [2.698, 8.53, 6.453], [9.275, 13.452, 9.812], [13.445, 4.02, 14.642], [8.629, 12.746, 0.876], [0.019, 0.032, 9.449], [0.253, 11.724, 14.04], [13.027, 14.496, 13.0], [11.909, 2.545, 10.569], [2.255, 1.732, 1.518], [11.121, 11.779, 12.32], [5.958, 9.775, 1.418], [14.614, 8.655, 1.661], [0.55, 14.64, 1.323], [7.26, 7.809, 4.506]], "Te": [[2.353, 13.704, 9.616], [2.772, 3.971, 0.215], [9.046, 1.977, 0.968], [2.426, 10.248, 4.553], [8.929, 5.742, 4.873], [2.993, 6.167, 5.373], [2.998, 2.611, 7.517], [10.979, 8.876, 6.598], [0.088, 10.45, 11.719], [3.012, 13.23, 3.055], [8.162, 8.521, 2.124], [9.37, 5.241, 9.208], [5.629, 13.055, 6.911], [0.687, 8.78, 8.064], [5.571, 4.101, 3.973], [12.876, 14.093, 4.949], [7.568, 1.576, 8.434], [12.874, 13.049, 9.184], [1.561, 13.926, 13.661], [9.127, 7.353, 12.716], [1.973, 12.014, 6.755], [1.683, 10.318, 0.867], [7.811, 3.319, 11.773], [13.802, 6.218, 5.142], [5.324, 6.827, 11.915], [4.798, 0.984, 1.801], [7.783, 1.071, 4.28], [10.336, 0.166, 12.18], [9.874, 10.808, 10.119], [11.661, 4.879, 1.741], [13.568, 4.337, 9.019], [4.005, 8.05, 1.906], [0.114, 1.572, 7.328], [13.368, 9.934, 3.621], [6.707, 10.023, 5.845], [11.565, 4.378, 12.607], [4.516, 9.905, 9.677], [6.853, 5.044, 0.778], [5.072, 10.38, 13.775], [12.192, 8.075, 10.228], [12.598, 8.144, 14.746], [12.794, 12.367, 0.473], [9.617, 12.844, 6.898], [2.678, 5.827, 9.174], [3.505, 2.412, 11.445], [10.307, 12.835, 2.835], [10.814, 3.061, 5.712], [9.233, 10.703, 14.07], [0.518, 6.208, 12.696], [1.022, 6.399, 1.952], [6.382, 12.335, 2.259], [6.702, 13.03, 11.098], [13.004, 1.332, 0.43], [1.658, 2.446, 4.041], [6.376, 6.542, 7.847], [14.358, 1.701, 11.474]]}}, "structure_as_vasp_had_left_it": {"cubic_cell_side_angstrom": 14.77, "positions_angstrom": {"Ge": [[13.891, 4.551, 3.068], [13.12, 6.039, 11.23], [12.371, 1.786, 3.596], [5.273, 2.997, 0.305], [5.149, 6.498, 3.861], [3.98, 1.85, 5.054], [1.914, 8.444, 12.454], [0.823, 0.349, 5.422], [5.78, 1.954, 12.869], [7.49, 10.645, 11.881], [3.341, 14.037, 5.386], [8.614, 14.664, 14.173], [11.772, 14.726, 7.115], [7.771, 14.577, 6.511], [11.62, 7.728, 4.236], [5.095, 4.508, 10.312], [7.212, 5.497, 13.204], [10.22, 2.429, 8.294], [12.192, 5.069, 6.815], [4.764, 4.98, 7.285], [6.524, 8.194, 10.959], [4.439, 0.67, 9.193], [11.481, 10.198, 1.515], [2.443, 8.21, 9.974], [6.318, 14.343, 13.277], [5.078, 8.965, 7.509], [10.135, 0.649, 2.989], [4.662, 13.077, 0.133], [12.485, 9.666, 12.414], [10.174, 6.429, 7.115], [2.819, 8.594, 6.456], [9.448, 13.622, 9.711], [13.4, 4.139, 14.677], [8.668, 12.638, 0.849], [14.716, 0.218, 9.369], [0.308, 11.676, 14.033], [12.979, 14.524, 12.983], [11.873, 2.738, 10.584], [2.222, 1.714, 1.474], [11.115, 11.837, 12.404], [6.011, 9.619, 1.3], [14.558, 8.582, 1.644], [0.502, 14.607, 1.33], [7.22, 7.777, 4.537]], "Te": [[2.242, 13.784, 9.528], [2.851, 3.954, 0.212], [9.066, 1.91, 0.929], [2.446, 10.303, 4.551], [8.91, 5.71, 4.922], [3.052, 6.206, 5.421], [3.224, 2.486, 7.52], [10.902, 8.857, 6.642], [0.157, 10.445, 11.686], [2.873, 13.203, 2.931], [8.202, 8.413, 2.153], [9.443, 5.054, 9.21], [5.556, 13.219, 6.815], [0.737, 8.666, 8.009], [5.754, 3.934, 4.15], [13.218, 14.128, 4.59], [7.669, 1.58, 8.412], [12.86, 13.158, 9.083], [1.558, 13.914, 13.664], [8.817, 7.292, 12.362], [1.96, 12.108, 6.682], [1.703, 10.138, 0.794], [7.768, 3.301, 11.839], [13.835, 6.271, 5.197], [4.83, 6.301, 12.335], [4.703, 0.799, 1.802], [7.868, 1.11, 4.277], [10.324, 0.288, 12.145], [9.926, 10.963, 10.122], [11.592, 4.944, 1.786], [13.58, 4.504, 9.092], [4.074, 7.933, 1.925], [14.479, 1.851, 7.342], [13.357, 9.864, 3.637], [6.605, 10.109, 5.679], [11.476, 4.507, 12.695], [4.292, 10.148, 9.703], [6.95, 4.923, 0.946], [5.242, 10.24, 13.644], [12.084, 8.174, 10.265], [12.562, 8.133, 14.669], [12.849, 12.326, 0.472], [9.675, 12.854, 6.821], [2.822, 5.659, 9.218], [3.659, 2.35, 11.372], [10.312, 12.764, 2.842], [10.87, 3.091, 5.637], [9.259, 10.579, 14.084], [0.522, 6.163, 12.629], [0.959, 6.314, 1.945], [6.397, 12.194, 2.175], [6.788, 13.167, 10.95], [13.021, 1.406, 0.42], [1.608, 2.604, 3.999], [6.643, 7.033, 8.332], [14.282, 1.766, 11.486]]}}, "notes_on_the_results": {"why_null": "Values of youngs_modulus_gpa, bulk_modulus_gpa and shear_modulus_gpa that aren't known to be sound are left out."}, "run_times": ["melt and quench on a learned NEP in LAMMPS, and an anneal on PET-MAD-S 1.6, 6 runs (100 atoms): 686 to 1,038 s each on 4 vCPUs (Intel Xeon).", "r²SCAN+rVV10 relaxation in our DFT code, 6 runs (100 atoms): 76 to 229 s each on 8 vCPUs (AMD EPYC).", "r²SCAN optical spectrum and HSE06 levels in our DFT code, 6 runs (100 atoms): 137 to 371 s each on 16 vCPUs (AMD EPYC, Intel Xeon)."]}